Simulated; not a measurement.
{"formula": "SrIr2GaSn", "space_group": "P4/nmm", "property": "orbital make-up of the electronic states", "method": {"name": "r²SCAN, with Löwdin's projections of the states", "program": "our DFT code", "known_error": "In our tests on 61 crystals, our DFT code and VASP agreed within 0.05 eV on a centre and 1 point on a share nine times in ten, but another choice of orbitals often changes a share by 10 to 60% of itself, and typically moves a centre by 0.1 eV, or by 0.3 for an early metal's d and 0.7 for a metal's p."}, "notes": ["Our DFT code projects the states on free atoms' orbitals, made orthogonal by Löwdin's method, and our own script averages over energy, so counts and shares are approximate.", "A shell's centre is the mean energy of the middle 80% of its filled states, over all its element's atoms, and its marks are the means around their 10% and 90% points. Its count includes its share of the bonds, so a formally empty shell has one too.", "Energies are from the Fermi level, and states are counted down to −12 eV, or −17 for Ga 4s, Ga 4p, Sn 5s and Sn 5p. A shell may have gaps between its marks, so its centre is a mean and needn't be a level. Weight in a distant band can pull a mark far out, and the centre too.", "Densities of states are of both spins, and are converged to about 5%, except beside narrow peaks and in dips. Those at the Fermi level are averaged over about 0.1 eV, so beside a steep edge they take in its tail.", "The rest of the states lies in shells that aren't named, such as most elements' outer s, or in no orbital, as between the atoms. Most metals' empty p shells aren't projected on, so their neighbours' counts and shares take in part of that weight.", "The empty d shell of Sr is projected on for the shares, and not for the counts.", "The d shell of Sr is wide enough to take in part of the neighbours' states, so its weight at the Fermi level can be too high.", "These states are calculated without spin–orbit coupling, which would split Ir 5d and Sn 5p."], "values": {"filled_shells": {"Ir 5d": {"electrons_per_atom": 8.3, "centre_eV": -2.51, "lower_mark_eV": -4.4, "upper_mark_eV": -1.2}, "Ga 4s": {"electrons_per_atom": 1.3, "centre_eV": -6.78, "lower_mark_eV": -9.0, "upper_mark_eV": -2.4}, "Ga 4p": {"electrons_per_atom": 2.1, "centre_eV": -3.56, "lower_mark_eV": -7.1, "upper_mark_eV": -0.8}, "Sn 5s": {"electrons_per_atom": 1.4, "centre_eV": -8.21, "lower_mark_eV": -9.4, "upper_mark_eV": -3.7}, "Sn 5p": {"electrons_per_atom": 2.9, "centre_eV": -3.52, "lower_mark_eV": -5.2, "upper_mark_eV": -1.0}}, "states_at_the_fermi_level_per_eV_per_atom": 0.38, "mean_states_per_eV_per_atom_in_ranges_from_the_fermi_level": {"−1.5 to 0 eV": 0.51, "−0.3 to 0 eV": 0.39, "0 to 0.3 eV": 0.41, "0 to 1.5 eV": 0.51}, "shares_at_the_fermi_level_percent": {"Ir 5d": 38, "Ga 4p": 19, "Sr 4d": 16, "Sn 5p": 12, "Ga 4s": 3, "Sn 5s": 3, "the rest": 9}, "states_at_the_fermi_level_per_eV_per_atom_of_its_element": {"Sr 4d": 0.3, "Ir 5d": 0.37, "Ga 4s": 0.063, "Ga 4p": 0.36, "Sn 5s": 0.061, "Sn 5p": 0.23}}, "structure": {"origin_choice": 2, "cell": {"a": 4.422, "c": 10.568}, "sites": [["Sr", "2c", 0.25, 0.25, 0.2555], ["Ir", "2a", 0.75, 0.25, 0], ["Ir", "2c", 0.25, 0.25, 0.6137], ["Ga", "2b", 0.75, 0.25, 0.5], ["Sn", "2c", 0.25, 0.25, 0.8648]], "relaxed_in": "r²SCAN", "starting_structure": "a calculated one from the Open Quantum Materials Database"}, "ground_state": {"method": "r²SCAN", "program": "our DFT code", "energy_above_hull_meV_per_atom": 28, "magnetic_order": "none"}, "notes_on_the_results": {"notes": ["Within 1.5 eV of the Fermi level the density of states, per eV and atom and averaged over about 0.1 eV, is highest (1.11) at the lower end of that range. Within 1.5 eV of the Fermi level it is lowest (0.34) at −0.75 eV."]}, "run_times": {"this_property": ["Our DFT code, r²SCAN single point with density of states, 2 runs (10 atoms, 256 k-points, 1,575-point k-mesh for the density of states): 21 to 23 s each on 16 vCPUs (AMD EPYC).", "Of these, the runs added for the analysis of the shells (methods run: r²SCAN) used 6.1 vCPU-minutes.", "Of these, the runs added for the analysis of the Fermi level (methods run: r²SCAN) used 5.6 vCPU-minutes.", "A calculation may also rest on runs that weren't added for it."]}}